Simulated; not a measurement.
{"formula": "Hf2MnCo", "space_group": "P4/mmm", "property": "surface energy and work function", "of": {"face": "(0 0 1)", "terminations": ["Hf, with Mn at 1.54 Å beneath it as cut", "Co, with Hf at 1.60 Å beneath it as cut"]}, "method": {"name": "r²SCAN on a slab", "program": "dft", "known_error": "In our r²SCAN tests on four faces of Fe and Ni, work functions were 0.25 to 1.0 eV too low, and Fe's mean surface energy matched measurement; other magnets' are untested."}, "notes": ["The slab was started in the crystal's magnetic order, and no other was tried at the face.", "The surface stress is rough: in our test on one face of a metal, it went from 0.8 to 1.9 N/m with the mesh and the thickness.", "The moments are sizes, for each element's outermost atoms, however deep those lie. Each is within a sphere whose radius is about 0.4 of its atom's shortest bond, so a change in that bond at the face changes the value by that alone.", "The cut breaks 40.3 Hf–Co (2.74 Å), 10.1 Hf–Hf (3.20 Å) and 10.1 Mn–Co (3.14 Å) bonds per nm², for the two new faces together.", "The slab's two sides differ, so its energy and stress are their means, and any pair of numbers is in the order of the terminations.", "The slab is bare and stoichiometric. A learned potential (PET-OMat) chose its cut and starting positions, from which r²SCAN relaxed it, with its middle held. A reconstruction may have been missed, and no other thickness was tried.", "The values leave out spin–orbit coupling.", "The remaining notes are on the crystal's structure and ground state.", "r²SCAN puts the magnetic metals Cr, Fe and Co too low in energy beside many of their compounds, so one that has been made can seem unstable, most of all where that element is among its competing phases.", "r²SCAN can give a metal moments that are too large, or that the real one lacks, and can choose the wrong order."], "caution": "The crystal's structure or ground state is in some doubt; see the notes after the results.", "structure": {"cell": {"a": 3.152, "c": 6.285}, "sites": [["Hf", "2g", 0, 0, 0.2452], ["Mn", "1c", 0.5, 0.5, 0], ["Co", "1d", 0.5, 0.5, 0.5]], "relaxed_in": "r²SCAN", "starting_structure": "a calculated one from the Alexandria database", "slab": {"atoms": 8, "thickness_A": 12.6, "surface_cell": {"a": 3.15, "b": 3.15, "gamma": 90.0}}}, "values": {"mean_surface_energy_J_per_m2": 2.39, "work_function_eV": [3.64, 4.37], "mean_tensile_surface_stress_averaged_over_directions_N_per_m": -0.5, "outer_atoms_move_out_from_slab_middle_A": [{"Hf": -0.06}, {"Co": -0.07}], "moment_within_spheres_of_topmost_atoms_μB": [{"Mn": 0.1, "Co": 1.32}, {"Mn": 2.8, "Co": 1.36}], "their_moment_within_spheres_in_the_crystal_μB": [{"Mn": 0.46, "Co": 1.17}, {"Mn": 0.46, "Co": 1.17}]}, "ground_state": {"method": "r²SCAN", "program": "dft", "energy_above_hull_meV_per_atom": 66, "magnetic_order": "ferrimagnetic", "kind_of_order_is_decided_in_this_method": false}, "notes_on_the_results": {"notes": ["Another cut of this face gives 1.82 J/m², as the mean of its two sides.", "The remaining notes are on the crystal's structure and ground state.", "Learned potentials relaxed some other structures of this formula and put them higher, and DFT didn't calculate them, so one may still be lower."]}, "run_times": {"this_property": ["The learned potential PET-OMat, first guess at the structure, which DFT may not use (4 atoms): 8 s on 4 vCPUs (AMD EPYC).", "The learned potential PET-OMat, screening and relaxations of candidate slabs, 3 runs (at most 96 atoms): from 20 s (1 face) to 98 s (14 faces) on 16 vCPUs (AMD EPYC), summing to 2.4 min.", "r²SCAN relaxation in a fixed cell, 5 runs (spin-polarised, cell with vacuum): from 50 s (8 atoms, 144 k-points, 5 steps) to 3.5 min (16 atoms, 72 k-points, 5 steps) on 16 vCPUs (Intel Xeon), summing to 10 min.", "r²SCAN single point, 4 runs (spin-polarised): from 61 s (8 atoms, 1,890 k-points) to 11 min (32 atoms, 90 k-points, cell with vacuum) on 16 vCPUs (Intel Xeon), summing to 20 min.", "r²SCAN single point, 5 runs (spin-polarised): from 76 s (4 atoms, 3,564 k-points) to 3.5 min (4 atoms, 3,780 k-points) on 4 vCPUs (Intel Xeon), summing to 12 min.", "Together these used 9.5 vCPU-hours.", "These runs were for 5 cuts of its faces together."]}}